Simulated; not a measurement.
{"formula": "C5H10Br2O2", "space_group": "P2_1/c", "property": "relaxed structure and formation energy", "method": {"name": "r²SCAN+rVV10", "program": "dft", "known_error": "On molecular and organic crystals with hydrogen in our tests, none with a Hubbard U, it put 14 formation energies 0.1 eV per atom below their measured enthalpies, and made volumes 5% too small, on average."}, "notes": ["The hull is built from a list of measured and predicted phases of these elements, in the same method. Most of those were relaxed by a learned potential and then loosely by DFT, which in a few left the potential's cell as it was.", "The formation energy leaves out zero-point energy, which matters with so much hydrogen.", "The cohesive energy is relative to free atoms, and not to free molecules.", "An organic compound can lie far above the hull and still keep, since its bonds change only over high barriers.", "The groups are judged by their atoms' distances, and leave out bonds to metals.", "A label such as C1 counts that element's sites, in the structure's order.", "The formation energy is relative to graphite, H₂ molecules, O₂ molecules and solid Br₂.", "Our list of phases has no other structure of this formula, so none was compared.", "In a crystal of molecules, the gap in r²SCAN+rVV10 was typically 35 to 45% narrower than by G₀W₀ in our tests."], "structure": {"cell": {"a": 5.51, "b": 9.421, "c": 15.408, "beta": 102.91}, "sites": [["C", "4e", 0.008, 0.2255, 0.4858], ["C", "4e", 0.0213, 0.3173, 0.4063], ["C", "4e", 0.2308, 0.5255, 0.7149], ["C", "4e", 0.2412, 0.6392, 0.6452], ["C", "4e", 0.3939, 0.7345, 0.1866], ["H", "4e", 0.0693, 0.717, 0.4654], ["H", "4e", 0.0937, 0.6272, 0.0328], ["H", "4e", 0.1092, 0.2425, 0.8607], ["H", "4e", 0.1409, 0.0705, 0.1842], ["H", "4e", 0.2649, 0.512, 0.5424], ["H", "4e", 0.3245, 0.0652, 0.9202], ["H", "4e", 0.3014, 0.679, 0.2323], ["H", "4e", 0.4183, 0.5038, 0.7525], ["H", "4e", 0.4235, 0.6604, 0.1355], ["H", "4e", 0.4252, 0.2288, 0.7758], ["O", "4e", 0.1592, 0.0569, 0.9343], ["O", "4e", 0.3743, 0.5724, 0.5866], ["Br", "4e", 0.0418, 0.5808, 0.8038], ["Br", "4e", 0.3449, 0.1676, 0.5485]], "relaxed_in": "r²SCAN+rVV10", "before_relaxation": {"source": "a measured one from the Crystallography Open Database", "space_group": "P2_1/c", "cell": {"a": 5.57, "b": 9.617, "c": 15.7, "beta": 103.04}, "sites": [["C", "4e", 0.0062, 0.2233, 0.4844], ["C", "4e", 0.0226, 0.3141, 0.4066], ["C", "4e", 0.2232, 0.5295, 0.7123], ["C", "4e", 0.2361, 0.641, 0.6437], ["C", "4e", 0.3898, 0.7354, 0.185], ["H", "4e", 0.0722, 0.7238, 0.4751], ["H", "4e", 0.0973, 0.6409, 0.0361], ["H", "4e", 0.1053, 0.2391, 0.8666], ["H", "4e", 0.1429, 0.0544, 0.182], ["H", "4e", 0.2749, 0.519, 0.5469], ["H", "4e", 0.3113, 0.067, 0.923], ["H", "4e", 0.3164, 0.695, 0.2305], ["H", "4e", 0.3931, 0.5035, 0.7423], ["H", "4e", 0.3939, 0.6653, 0.1401], ["H", "4e", 0.442, 0.2337, 0.789], ["O", "4e", 0.1621, 0.0639, 0.9359], ["O", "4e", 0.3686, 0.5758, 0.5863], ["Br", "4e", 0.0441, 0.5865, 0.8], ["Br", "4e", 0.3353, 0.163, 0.5459]]}}, "values": {"formation_energy_eV_per_atom": -0.353, "energy_above_hull_meV_per_atom": 150, "cohesive_energy_eV_per_atom": 4.07, "band_gap_eV": 5.16, "gap_is_direct": false, "least_direct_gap_eV": 5.22, "density_g_per_cm3": 2.23, "volume_Å3_per_atom": 10.26, "magnetic_order": "none", "covalent_groups_of_non_metals_per_formula_unit": {"C5H10Br2O2": 1}, "dimensions_of_bonding": 0, "is_polar": false, "nearest_neighbours_Å": {"H–O": 0.98, "C–H": 1.09, "C–O": 1.42, "C–Br": 1.97}, "neighbours": {"C1 and C3": "2 H at 1.09 Å (110 to 111° apart), 1 C at 1.51 to 1.53 Å and 1 Br at 1.97 Å (C–C–Br 110 to 114°)", "C2": "1 H at 1.09 Å, 1 O at 1.42 Å and 2 C at 1.51 and 1.54 Å", "C4": "1 O at 1.43 Å and 3 C (1 at 1.51, 1 at 1.53 and 1 at 1.54 Å)", "C5": "3 H at 1.09 Å and 1 C at 1.51 Å", "H1, H2, H3, H4, H7, H8, H9 and H10": "1 C at 1.09 Å", "H5": "1 O at 0.98 Å, facing 1 O at 1.76 Å (O–H···O 153°)", "H6": "1 O at 0.99 Å, facing 1 O at 1.69 Å (O–H···O 171°)", "O1 and O2": "1 H at 0.98 to 0.99 Å and 1 C at 1.42 to 1.43 Å", "Br1 and Br2": "1 C at 1.97 Å"}, "lowest_mixture_of_other_formulas": [{"formula": "(H3O)Br", "space_group": "R3m", "share_of_atoms": 0.526, "formation_energy_eV_per_atom": -0.827, "structure_is_from": "the Materials Project"}, {"formula": "CH4", "space_group": "I-43m", "share_of_atoms": 0.263, "formation_energy_eV_per_atom": -0.258, "structure_is_from": "the Materials Project"}, {"formula": "C", "share_of_atoms": 0.21}], "energy_above_that_mixture_meV_per_atom": 150}, "measured": ["Measured at 173 K: a = 5.570 Å, b = 9.617 Å, c = 15.700 Å and β = 103.04° (Braddock et al., Chemical Communications, 2014; COD 7115909). The relaxed volume is 4.8% smaller. In the measured cell, the relaxed fractional coordinates put every atom but H within 0.09 Å of its measured place, and every H within 0.22 Å. A measured place of H is often rough, above all where it was found with X-rays, which hardly see H and put it too near the atom that it is bonded to.", "Measured: volume 10.78 Å³/atom (173 K, diffraction)."], "notes_on_the_results": {"notes": ["DFT reaches this structure both by itself and after a learned potential has taken the relaxation's first steps. No distortion of lower symmetry was looked for, except any that an order of spins or orbitals brings, so the crystal may be unstable against one.", "The strongest bonds, judged by their lengths, form separate C₅H₁₀O₂Br₂ groups, and the shortest contact between those is H–O at 1.69 Å. Between atoms other than H it is O–O at 2.66 Å.", "The relaxed crystal is itself among the listed phases, and the Materials Project or the COD lists a sample in its space group.", "No moments survive from a start with parallel spins.", "The band gap is indirect, from the zone-boundary point k = (0.5, 0, 0) to Γ. The least direct gap lies at a point near k = (0.41, 0, −0.69). Here k is in the reciprocal axes of the conventional cell."]}, "run_times": {"relaxation_and_ground_state": ["The learned potential PET-MAD, first guess at the structure, which DFT may not use (76 atoms): 37 s on 4 vCPUs (AMD EPYC).", "r²SCAN+rVV10 single point, 2 runs (76 atoms, 16 k-points, spin-polarised): 73 to 98 s each on 16 vCPUs (AMD EPYC).", "r²SCAN+rVV10 relaxation, 3 runs (76 atoms): from 1.9 min (8 k-points, 9 steps) to 5.0 min (16 k-points, 13 steps) on 16 vCPUs (AMD EPYC), summing to 9.5 min.", "r²SCAN+rVV10 single point with band energies, 4 runs (76 atoms, 16 k-points): from 16 s (bands at 10 k-points) to 34 s (bands at 62 k-points) on 16 vCPUs (AMD EPYC), summing to 99 s.", "Together these used 3.8 vCPU-hours."]}}